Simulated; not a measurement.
{"material": "amorphous Fe₈₅.₄B₁₃.₂Hf₁.₄", "nominal_atomic_percent": {"B": 13.2, "Fe": 85.4, "Hf": 1.4}, "how_its_cells_were_made": "The learned potential PET-OMat-S 1.0 cooled 4 melts of about 100 atoms (starting temperature 2500 to 2600 K) at 68 to 72 K/ps, with its pressure corrected to DFT's, to 45% of their starting temperature, and then to 300 K in a few ps. VASP, in r²SCAN at one k-point, with collinear spin from a ferromagnetic start, then relaxed each glass's atoms and volume at 0 K. So fast a quench leaves more disorder than a real glass has, and the composition may really crystallise or unmix.", "cell": "Number 3 of 4. One cell's values scatter about the glass's.", "atoms_in_the_cell": {"B": 14, "Fe": 87, "Hf": 1}, "structure": {"method": "A learned potential's quench, relaxed in r²SCAN by VASP.", "cubic_cell_side_angstrom": 10.448, "positions_angstrom": {"B": [[4.04, 8.48, 6.46], [10.23, 5.82, 7.01], [9.68, 7.73, 9.46], [9.39, 8.57, 2.68], [10.39, 5.58, 3.72], [5.8, 5.22, 0.66], [8.06, 9.07, 6.37], [0.84, 2.97, 0.97], [3.75, 3.36, 3.83], [6.71, 7.75, 3.86], [4.5, 6.29, 0.58], [7.58, 2.75, 7.38], [0.02, 3.06, 5.48], [2.5, 3.38, 8.93]], "Fe": [[5.3, 6.59, 6.89], [9.15, 7.51, 7.26], [7.74, 5.14, 7.63], [4.03, 4.13, 0.03], [1.9, 2.82, 4.46], [10.12, 1.63, 6.95], [6.32, 7.4, 0.36], [1.66, 4.63, 10.41], [4.01, 0.1, 9.39], [0.06, 9.23, 1.17], [6.16, 3.45, 9.01], [3.85, 0.18, 6.76], [7.69, 7.11, 9.04], [7.32, 7.28, 5.83], [2.58, 2.0, 0.12], [1.43, 5.01, 8.05], [8.5, 3.09, 9.22], [0.46, 2.89, 9.23], [6.12, 1.07, 2.25], [6.3, 0.88, 8.52], [3.83, 8.3, 0.13], [4.84, 7.29, 4.68], [7.08, 0.84, 4.38], [8.64, 6.92, 3.61], [4.27, 1.08, 4.15], [1.2, 4.92, 5.56], [2.31, 8.72, 2.17], [10.4, 1.06, 0.22], [0.2, 9.47, 8.86], [2.85, 6.72, 6.52], [9.23, 3.14, 0.98], [8.32, 4.69, 2.9], [4.6, 7.74, 2.33], [5.62, 9.54, 3.48], [5.55, 5.79, 9.1], [5.85, 3.12, 3.99], [8.97, 0.75, 8.78], [8.33, 9.22, 4.42], [6.46, 3.43, 1.41], [3.84, 2.71, 5.84], [3.73, 4.57, 7.6], [7.46, 9.27, 8.21], [5.18, 8.6, 8.39], [10.06, 9.69, 6.44], [2.42, 6.81, 3.94], [4.48, 5.02, 2.58], [1.98, 10.02, 0.06], [1.78, 0.8, 8.28], [1.17, 7.43, 10.43], [2.66, 6.29, 1.44], [4.1, 2.5, 2.07], [7.8, 5.1, 0.08], [6.59, 6.2, 2.37], [7.39, 8.73, 2.09], [0.48, 7.19, 2.58], [8.5, 9.37, 10.32], [5.88, 4.08, 6.59], [9.03, 0.21, 2.41], [3.35, 9.28, 4.42], [4.1, 2.26, 8.32], [2.18, 3.9, 2.28], [5.98, 9.8, 0.27], [10.28, 3.52, 3.52], [5.91, 1.74, 6.32], [7.99, 0.65, 6.5], [1.74, 2.87, 6.96], [5.93, 9.46, 6.01], [8.13, 2.33, 2.9], [10.44, 5.15, 1.57], [0.88, 7.32, 8.0], [8.14, 3.05, 5.35], [3.14, 6.43, 9.21], [9.81, 5.58, 9.3], [0.52, 9.26, 3.96], [3.95, 0.01, 1.6], [9.76, 3.89, 7.25], [1.7, 0.72, 5.49], [0.25, 7.19, 5.34], [9.78, 1.14, 4.55], [4.0, 5.01, 5.08], [2.75, 8.75, 8.39], [8.97, 7.08, 0.95], [7.67, 1.29, 0.42], [1.83, 8.91, 6.2], [5.19, 1.77, 0.1], [6.57, 5.39, 4.67], [9.08, 5.29, 5.34]], "Hf": [[1.46, 1.01, 2.53]]}}, "density": {"method": "The volume that VASP's r²SCAN gave after the learned potential's quench.", "known_error": "Against 31 measured amorphous metals it was 3% high on average, and its root-mean-square error in a change was 9%.", "g_per_cm3": 7.56}}